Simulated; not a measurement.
{"formula": "CdZn2Te3", "space_group": "Cc", "property": "Raman spectrum", "method": {"name": "harmonic modes at Γ, from force constants by displacements in r²SCAN+rVV10, and Born charges and Raman tensors by perturbation theory in r²SCAN, with Placzek's formula for a powder's areas at 532 nm and 300 K, off resonance", "program": "The DFT code, with our own scripts for the modes, their symmetries and their areas", "known_error": "In our tests on 40 insulators, half of 110 measured Raman lines were met within 1.4%, and nine in ten within 7%; the line of largest area was the one that is measured strongest in 8 of 10 crystals (whose spectra we took from memory), and no efficiency was set against a measured one."}, "notes": ["Strongest means of largest area. Widths aren't calculated, and a narrow line may stand taller.", "Only a few kinds of bond are examined in naming a mode's motion, so it may also stretch others.", "Stability away from Γ wasn't calculated.", "The values leave out spin–orbit coupling.", "The remaining notes are on the crystal's structure and ground state.", "The gap in r²SCAN+rVV10 is typically 20 to 30% too narrow, by our tests.", "With spin–orbit coupling a gap in r²SCAN+rVV10 is usually too narrow, so it needn't be nearer the real one than the gap without."], "caution": "Some of these results are doubtful; see the notes after them.", "structure": {"cell": {"a": 7.614, "b": 13.23, "c": 7.596, "beta": 109.18}, "sites": [["Cd", "4a", 0, 0.086, 0], ["Zn", "4a", 0.0006, 0.4169, 0.0019], ["Zn", "4a", 0.0008, 0.2542, 0.5026], ["Te", "4a", 0.1092, 0.4183, 0.3699], ["Te", "4a", 0.133, 0.2598, 0.8716], ["Te", "4a", 0.1357, 0.0927, 0.3904]], "relaxed_in": "r²SCAN+rVV10", "starting_structure": "a calculated one from the Alexandria database"}, "values": {"lines_allowed_by_symmetry": 33, "strongest_line_cm-1": 120, "strongest_line_percent_of_area": 30, "strongest_line_efficiency_1e-9_per_cm_per_sr": 130, "total_efficiency_1e-9_per_cm_per_sr": 440, "lines": [{"frequency_cm-1": 35, "symmetry": "A″", "area_percent_of_strongest": null, "kinetic_energy_and_motion": "Te 52%, Cd 34%"}, {"frequency_cm-1": 35, "symmetry": "A′", "area_percent_of_strongest": null, "kinetic_energy_and_motion": "Te 53%, Cd 30%, Zn 17%"}, {"frequency_cm-1": 43, "symmetry": "A″", "area_percent_of_strongest": null, "kinetic_energy_and_motion": "Te 48%, Cd 35%, Zn 17%"}, {"frequency_cm-1": 47, "symmetry": "A′", "area_percent_of_strongest": null, "kinetic_energy_and_motion": "Te 50%, Cd 25%, Zn 24%"}, {"frequency_cm-1": 53, "symmetry": "A′", "area_percent_of_strongest": 97, "kinetic_energy_and_motion": "Te 47%, Zn 29%, Cd 24%"}, {"frequency_cm-1": 55, "symmetry": "A″", "area_percent_of_strongest": 9, "kinetic_energy_and_motion": "Te 50%, Zn 36%"}, {"frequency_cm-1": 64, "symmetry": "A″", "area_percent_of_strongest": 26, "kinetic_energy_and_motion": "Te 43%, Zn 29%, Cd 28%"}, {"frequency_cm-1": 66, "symmetry": "A′", "area_percent_of_strongest": 21, "kinetic_energy_and_motion": "Te 46%, Zn 31%, Cd 23%"}, {"frequency_cm-1": 70, "symmetry": "A′", "area_percent_of_strongest": 9, "kinetic_energy_and_motion": "Te 47%, Zn 40%"}, {"frequency_cm-1": 72, "symmetry": "A″", "area_percent_of_strongest": 6, "kinetic_energy_and_motion": "Te 47%, Zn 41%"}, {"frequency_cm-1": 120, "symmetry": "A′", "area_percent_of_strongest": 100, "kinetic_energy_and_motion": "Te 77%"}, {"frequency_cm-1": 122, "symmetry": "A″", "area_percent_of_strongest": "<1", "kinetic_energy_and_motion": "Te 82%"}, {"frequency_cm-1": 126, "symmetry": "A″", "area_percent_of_strongest": "<1", "kinetic_energy_and_motion": "Te 78%"}, {"frequency_cm-1": 127, "symmetry": "A″", "area_percent_of_strongest": "<1", "kinetic_energy_and_motion": "Te 66%, Cd 18%, Zn 16%"}, {"frequency_cm-1": 127, "symmetry": "A′", "area_percent_of_strongest": 12, "kinetic_energy_and_motion": "Te 79%"}, {"frequency_cm-1": 144, "symmetry": "A′", "area_percent_of_strongest": 4, "kinetic_energy_and_motion": "Cd 49%, Te 39%; stretches Cd–Te"}, {"frequency_cm-1": 145, "symmetry": "A″", "area_percent_of_strongest": 4, "kinetic_energy_and_motion": "Te 41%, Cd 40%, Zn 19%; stretches Cd–Te"}, {"frequency_cm-1": 149, "symmetry": "A″", "area_percent_of_strongest": "<1", "kinetic_energy_and_motion": "Te 48%, Cd 41%; stretches Cd–Te"}, {"frequency_cm-1": 149, "symmetry": "A′", "area_percent_of_strongest": 3, "kinetic_energy_and_motion": "Te 53%, Cd 37%; stretches Cd–Te"}, {"frequency_cm-1": 152, "symmetry": "A′", "area_percent_of_strongest": 3, "kinetic_energy_and_motion": "Te 55%, Cd 42%; stretches Cd–Te"}, {"frequency_cm-1": 153, "symmetry": "A″", "area_percent_of_strongest": "<1", "kinetic_energy_and_motion": "Te 59%, Cd 39%; stretches Cd–Te"}, {"frequency_cm-1": 166, "symmetry": "A″", "area_percent_of_strongest": 1, "kinetic_energy_and_motion": "Zn 66%, Te 31%; stretches Zn–Te"}, {"frequency_cm-1": 169, "symmetry": "A′", "area_percent_of_strongest": 1, "kinetic_energy_and_motion": "Zn 65%, Te 33%; stretches Zn–Te"}, {"frequency_cm-1": 171, "symmetry": "A′", "area_percent_of_strongest": 1, "kinetic_energy_and_motion": "Zn 58%, Te 42%; stretches Zn–Te"}, {"frequency_cm-1": 171, "symmetry": "A″", "area_percent_of_strongest": "<1", "kinetic_energy_and_motion": "Zn 68%, Te 30%; stretches Zn–Te"}, {"frequency_cm-1": 174, "symmetry": "A″", "area_percent_of_strongest": 1, "kinetic_energy_and_motion": "Zn 63%, Te 36%; stretches Zn–Te"}, {"frequency_cm-1": 174, "symmetry": "A′", "area_percent_of_strongest": 3, "kinetic_energy_and_motion": "Zn 71%, Te 28%; stretches Zn–Te"}, {"frequency_cm-1": 174, "symmetry": "A″", "area_percent_of_strongest": 2, "kinetic_energy_and_motion": "Zn 58%, Te 41%; stretches Zn–Te"}, {"frequency_cm-1": 177, "symmetry": "A′", "area_percent_of_strongest": 3, "kinetic_energy_and_motion": "Zn 61%, Te 39%; stretches Zn–Te"}, {"frequency_cm-1": 178, "symmetry": "A″", "area_percent_of_strongest": 3, "kinetic_energy_and_motion": "Zn 59%, Te 41%; stretches Zn–Te"}, {"frequency_cm-1": 179, "symmetry": "A′", "area_percent_of_strongest": 4, "kinetic_energy_and_motion": "Zn 54%, Te 45%; stretches Zn–Te"}, {"frequency_cm-1": 184, "symmetry": "A′", "area_percent_of_strongest": 5, "kinetic_energy_and_motion": "Zn 54%, Te 46%; stretches Zn–Te"}, {"frequency_cm-1": 185, "symmetry": "A″", "area_percent_of_strongest": 5, "kinetic_energy_and_motion": "Zn 55%, Te 44%; stretches Zn–Te"}], "optical_modes_by_where_symmetry_allows_them": {"Raman and infrared": "16A′ + 17A″"}, "mean_electronic_permittivity": 7.76}, "ground_state": {"method": "r²SCAN+rVV10", "program": "dft", "energy_above_hull_meV_per_atom": 5, "magnetic_order": "none"}, "notes_on_the_results": {"notes": ["Its lines under 50 cm⁻¹ aren't counted among the strongest, in the shares or in the efficiencies. They lie close to the laser's own line, and their areas go nearly as the inverse square of an unsure frequency. As calculated, and in percent of the strongest line above 50 cm⁻¹, those areas are 1 at 35, 7 at 35, 2 at 43 and 77 at 47 cm⁻¹.", "The line at 53 cm⁻¹ is 97% as strong as the strongest, so a small error could make them change places.", "In the vibration at 120 cm⁻¹, with the largest move of an atom taken as 0.1 Å, the first-order changes of length include −0.01 to +0.07 Å for Zn–Te (2.63 to 2.65 Å long, and changing most at 2.64) and −0.10 to 0.00 Å for Cd–Te (2.80 to 2.81 Å long).", "For the three strongest lines above 50 cm⁻¹, the sites with at least 15% of the kinetic energy are: Te3 (38%), Te2 (23%) and Te1 (16%) in the A′ line at 120 cm⁻¹; Cd (24%), Te1 (22%), Te2 (20%) and Zn1 (19%) in the A′ line at 53 cm⁻¹; Cd (28%), Te1 (20%) and Zn2 (16%) in the A″ line at 64 cm⁻¹. An element's sites are numbered in the structure's order.", "With a least direct gap of only 1.56 eV in r²SCAN+rVV10, the Raman strengths are rough, and in our test a gap of 1.2 eV gave ZnO the wrong strongest line. They grow fast as a gap narrows, so any error in the gap shows in them, and a laser of 2.33 eV that is near the real gap, or above it, gives other strengths, by resonance.", "Polar modes are given at their transverse frequencies, with only the Raman area that is scattered within about 15 cm⁻¹ of those. Their longitudinal and oblique waves scatter at other frequencies, up to 200 cm⁻¹, and are left out of the lines, the total and the shares."]}, "run_times": {"this_property": ["r²SCAN+rVV10 finite-difference Γ-point phonons with their ground state (12 atoms, 36 k-points): 2.6 min on 16 vCPUs (AMD EPYC).", "r²SCAN DFPT permittivity and Born charges with their ground state (12 atoms, 36 k-points, 135-point k-mesh for the density and further k-points of its own for the field's response): 4.3 min on 16 vCPUs (AMD EPYC).", "r²SCAN DFPT Raman tensors and χ⁽²⁾ with their ground state (12 atoms, 3×3×3 k-mesh, 8×8×8 k-mesh for the density and further k-points of its own for the field's response): 22 min on 16 vCPUs (AMD EPYC).", "Together these used 7.7 vCPU-hours."]}}